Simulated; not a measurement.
{"material": "amorphous Sc₀.₉Si₀.₁O₁.₅₅ on SiGe₃", "family": "amorphous insulators on silicon, germanium and other cubic channels", "design": {"channel": "SiGe3", "host": "Sc", "guest": "Si", "share": 0.1, "nitrogen": 0}, "what": "one periodic stack of amorphous Sc₀.₉Si₀.₁O₁.₅₅ and SiGe₃(001), with two interfaces", "formula": "Sc46Ge64O95Si29", "method": "A stack is periodic, with two abrupt interfaces on SiGe₃(001), and has no native oxide, interlayer, hydrogen or fixed charge. The insulator has just enough extra anions to take the electrons of the faces' cut bonds. The channel is an unstrained, ordered cell of eight atoms, and not a random alloy. The insulator was melted and quenched between the faces by the learned potential PET-MAD, with every mass set to 25 u, under restraints that keep the channel whole, its back bonds free of anions, the anions apart and the film unpolarised. Then r²SCAN relaxed it for up to about eight steps at one k-point, with the channel's inner planes held, and lined up the two sides by the potentials at their atoms. The insulator's edges are medians over 6 cells of the glass alone, which PET-MAD quenched and r²SCAN relaxed. They are from PBE0 with 1/ε∞ of exact exchange, in one snapshot of PET-MAD's zero-point and 300 K vibrations. The channel's edges are HSE06's at r²SCAN's lattice, with the valence edge raised as spin–orbit coupling raises r²SCAN's. The code is our DFT code, but for the channel's lattice and spin–orbit shift and the glass's ε∞, which are VASP's.", "check_against_measurements": {"summary": "This method failed its check, against internal photoemission from one group on 12 channels and photoemission from seven groups on silicon. Between channels, a change in the insulator's conduction edge over the channel's valence edge was 0.68 eV off (root mean square), where 0.5 was allowed and predicting no change gives 0.70. A change of insulator was 0.69 eV off for electrons, against 0.64, and 0.87 for holes, against 0.92. Without silica, both were about twice as far off as predicting no change. Against internal photoemission, the conduction edges of insulators other than silica lay 0.5 eV too low on silicon, on average, and 0.5 eV too high on germanium. Barriers for holes were 0.7 eV too high on average, and Al₂O₃'s and HfO₂'s on silicon 0.9 to 2.3 eV too high. Nine of the alloy channels weren't compared, SiGe among them. The channel's gap, which the barrier for electrons subtracts, is unchecked, as are the density, the permittivity and the bonds.", "properties": {}}, "caveats": ["The potential feels no long-range field, and it sets where the ions near the interface end up, and so the interface's dipole. Melting eight pairs again in r²SCAN moved their mean barriers by up to 0.7 eV, and the standard errors leave that out.", "A stack has a gap if r²SCAN gives it over 0.3 eV at its one k-point. The others are averaged in, and the mean is unsound if they are the majority.", "By our own rule, a cell is partly crystallised if its cations' strongest Bragg peak is over half a perfect crystal's. Glassy ones have 0.15 to 0.4 of it, and some lie between.", "The hybrid's gaps of these glasses can miss those of real films by about 2 eV either way. Silica's is 9.9 eV against a measured 8.9 (Afanas'ev and Stesmans, 2000)."], "this_stack": {"electron_barrier_ev": 2.714, "hole_barrier_ev": 2.634, "r2scan_gap_at_one_k_point_ev": 0.957}, "mean_of_all_stacks": {"electron_barrier_ev": 2.644, "hole_barrier_ev": 2.704, "percent_with_a_gap": 80.0}, "partly_crystallised": false, "strongest_bragg_peak_of_the_cations": 0.191, "mean_atom_of_the_channel_faces": {"bonds_to_insulator_anions": 2.0, "bonds_to_insulator_cations": 0.0, "bonds_along_the_face": 0.0, "share_with_under_four_bonds": 0.062}, "largest_force_left_ev_angstrom": 0.681, "quench_ps": 13.8, "structure_from_learned_potential": {"lattice_angstrom": [[11.229, 0.0, 0.0], [0.0, 11.229, 0.0], [0.0, 0.0, 32.33]], "sites_fractional": [["Ge", 0.9818, 0.9699, 0.4375], ["Ge", 0.2216, 0.2233, 0.4289], ["Ge", 0.0408, 0.5204, 0.4393], ["Ge", 0.24, 0.7485, 0.4331], ["Ge", 0.5191, 0.0099, 0.4227], ["Ge", 0.7355, 0.2393, 0.4314], ["Ge", 0.5441, 0.5437, 0.4331], ["Ge", 0.7588, 0.7551, 0.4266], ["Ge", 0.3703, 0.1245, 0.3866], ["Ge", 0.382, 0.6317, 0.3916], ["Ge", 0.8785, 0.1192, 0.3927], ["Ge", 0.8867, 0.6148, 0.3924], ["Si", 0.1303, 0.3813, 0.3901], ["Si", 0.1198, 0.875, 0.3898], ["Si", 0.6356, 0.3891, 0.39], ["Si", 0.6357, 0.8747, 0.3831], ["Si", 0.2449, 0.9962, 0.3471], ["Si", 0.2558, 0.5024, 0.3487], ["Si", 0.7558, 0.0049, 0.346], ["Si", 0.7573, 0.5018, 0.3472], ["Ge", 0.0015, 0.2532, 0.3493], ["Ge", 0.0014, 0.7478, 0.3475], ["Ge", 0.5037, 0.2587, 0.3485], ["Ge", 0.5012, 0.7527, 0.3458], ["Ge", 0.1264, 0.1236, 0.3039], ["Ge", 0.3736, 0.3764, 0.3039], ["Ge", 0.1264, 0.6236, 0.3039], ["Ge", 0.3736, 0.8764, 0.3039], ["Ge", 0.6264, 0.1236, 0.3039], ["Ge", 0.8736, 0.3764, 0.3039], ["Ge", 0.6264, 0.6236, 0.3039], ["Ge", 0.8736, 0.8764, 0.3039], ["Ge", 0.0014, 0.9986, 0.2595], ["Ge", 0.2486, 0.2514, 0.2595], ["Ge", 0.0014, 0.4986, 0.2595], ["Ge", 0.2486, 0.7514, 0.2595], ["Ge", 0.5014, 0.9986, 0.2595], ["Ge", 0.7486, 0.2514, 0.2595], ["Ge", 0.5014, 0.4986, 0.2595], ["Ge", 0.7486, 0.7514, 0.2595], ["Ge", 0.3736, 0.1236, 0.2161], ["Ge", 0.3736, 0.6236, 0.2161], ["Ge", 0.8736, 0.1236, 0.2161], ["Ge", 0.8736, 0.6236, 0.2161], ["Si", 0.1264, 0.3764, 0.2161], ["Si", 0.1264, 0.8764, 0.2161], ["Si", 0.6264, 0.3764, 0.2161], ["Si", 0.6264, 0.8764, 0.2161], ["Si", 0.2486, 0.9986, 0.1737], ["Si", 0.2486, 0.4986, 0.1737], ["Si", 0.7486, 0.9986, 0.1737], ["Si", 0.7486, 0.4986, 0.1737], ["Ge", 0.0014, 0.2514, 0.1737], ["Ge", 0.0014, 0.7514, 0.1737], ["Ge", 0.5014, 0.2514, 0.1737], ["Ge", 0.5014, 0.7514, 0.1737], ["Ge", 0.1264, 0.1236, 0.1302], ["Ge", 0.3736, 0.3764, 0.1302], ["Ge", 0.1264, 0.6236, 0.1302], ["Ge", 0.3736, 0.8764, 0.1302], ["Ge", 0.6264, 0.1236, 0.1302], ["Ge", 0.8736, 0.3764, 0.1302], ["Ge", 0.6264, 0.6236, 0.1302], ["Ge", 0.8736, 0.8764, 0.1302], ["Ge", 0.0053, 0.9972, 0.0852], ["Ge", 0.2545, 0.2439, 0.0841], ["Ge", 0.0064, 0.4964, 0.0838], ["Ge", 0.2524, 0.747, 0.0833], ["Ge", 0.5091, 0.9979, 0.0827], ["Ge", 0.7502, 0.2456, 0.0857], ["Ge", 0.5012, 0.5025, 0.084], ["Ge", 0.7475, 0.7524, 0.0826], ["Ge", 0.3839, 0.1215, 0.0382], ["Ge", 0.3787, 0.6253, 0.0359], ["Ge", 0.8725, 0.1137, 0.0421], ["Ge", 0.8796, 0.6254, 0.0405], ["Si", 0.1318, 0.3663, 0.0405], ["Si", 0.1353, 0.88, 0.0413], ["Si", 0.6334, 0.3784, 0.0442], ["Si", 0.637, 0.8838, 0.0348], ["Si", 0.2743, 0.9814, 0.9964], ["Si", 0.2745, 0.4668, 0.9986], ["Si", 0.789, 0.9833, 0.9895], ["Si", 0.7781, 0.4731, 0.0021], ["Ge", 0.9831, 0.2514, 0.9981], ["Ge", 0.9972, 0.7671, 0.9968], ["Ge", 0.4975, 0.2759, 0.9961], ["Ge", 0.49, 0.7789, 0.9898], ["O", 0.7067, 0.5103, 0.9614], ["O", 0.6199, 0.2413, 0.7732], ["O", 0.8921, 0.2553, 0.7536], ["O", 0.6673, 0.2234, 0.6802], ["O", 0.1332, 0.36, 0.8155], ["O", 0.2791, 0.0417, 0.5371], ["Sc", 0.1398, 0.0955, 0.5049], ["Sc", 0.5328, 0.7219, 0.695], ["Sc", 0.4459, 0.2381, 0.7603], ["O", 0.5391, 0.7548, 0.9395], ["O", 0.5298, 0.8879, 0.7782], ["O", 0.6546, 0.0218, 0.7245], ["O", 0.3952, 0.1119, 0.7152], ["Sc", 0.7006, 0.6559, 0.5225], ["O", 0.3206, 0.6103, 0.8126], ["O", 0.7268, 0.7947, 0.8577], ["O", 0.2304, 0.2687, 0.5725], ["Sc", 0.3007, 0.2813, 0.8434], ["O", 0.7607, 0.0578, 0.9487], ["Sc", 0.2235, 0.6685, 0.8592], ["O", 0.6691, 0.7937, 0.7215], ["O", 0.5974, 0.4915, 0.7932], ["Sc", 0.058, 0.2737, 0.7654], ["O", 0.722, 0.8213, 0.536], ["O", 0.2136, 0.0537, 0.9601], ["Sc", 0.3259, 0.9795, 0.8542], ["O", 0.4979, 0.9759, 0.4751], ["O", 0.6343, 0.4824, 0.8718], ["Sc", 0.8212, 0.2734, 0.6482], ["O", 0.8938, 0.1271, 0.6798], ["Sc", 0.0734, 0.7761, 0.607], ["O", 0.29, 0.906, 0.796], ["O", 0.4259, 0.6708, 0.7402], ["O", 0.0757, 0.08, 0.7751], ["O", 0.3304, 0.1488, 0.8844], ["O", 0.0934, 0.533, 0.8852], ["Sc", 0.0732, 0.4882, 0.678], ["O", 0.414, 0.1193, 0.6344], ["Sc", 0.3842, 0.1725, 0.5741], ["O", 0.8324, 0.4235, 0.8289], ["Si", 0.2004, 0.4643, 0.9091], ["O", 0.0707, 0.6649, 0.6602], ["Sc", 0.4702, 0.4181, 0.5344], ["O", 0.9997, 0.9154, 0.6638], ["Sc", 0.7489, 0.1763, 0.7358], ["O", 0.368, 0.882, 0.9797], ["Sc", 0.2989, 0.244, 0.6784], ["O", 0.319, 0.5143, 0.8846], ["O", 0.6186, 0.5089, 0.5528], ["Si", 0.8096, 0.8897, 0.8342], ["Si", 0.6532, 0.9015, 0.7541], ["Sc", 0.3905, 0.9154, 0.5212], ["O", 0.2969, 0.4929, 0.5338], ["O", 0.1507, 0.0031, 0.8704], ["O", 0.7406, 0.0821, 0.5406], ["O", 0.5378, 0.6805, 0.8369], ["O", 0.7523, 0.2505, 0.4849], ["Sc", 0.6671, 0.9533, 0.5728], ["O", 0.4345, 0.3562, 0.7008], ["O", 0.1988, 0.948, 0.7071], ["Sc", 0.9545, 0.546, 0.5432], ["Sc", 0.0619, 0.0814, 0.6958], ["O", 0.475, 0.3156, 0.8501], ["O", 0.6849, 0.22, 0.8743], ["Sc", 0.4873, 0.5018, 0.7444], ["O", 0.3905, 0.7609, 0.5527], ["O", 0.3629, 0.3998, 0.7809], ["Sc", 0.3604, 0.7398, 0.6134], ["O", 0.4449, 0.8536, 0.6572], ["Si", 0.9766, 0.7235, 0.7956], ["Sc", 0.5979, 0.1243, 0.5055], ["Sc", 0.5243, 0.4367, 0.6508], ["O", 0.8604, 0.6524, 0.5012], ["Sc", 0.2805, 0.472, 0.6009], ["Sc", 0.6757, 0.3387, 0.8249], ["Sc", 0.9724, 0.3826, 0.8635], ["O", 0.027, 0.4601, 0.4894], ["O", 0.8275, 0.3919, 0.5537], ["O", 0.6983, 0.4071, 0.6231], ["Sc", 0.0846, 0.8034, 0.7], ["O", 0.4947, 0.4811, 0.4779], ["O", 0.853, 0.8591, 0.4535], ["Sc", 0.8591, 0.2211, 0.5386], ["O", 0.5583, 0.259, 0.9452], ["Sc", 0.0191, 0.0349, 0.8327], ["Sc", 0.3063, 0.9793, 0.6573], ["Sc", 0.412, 0.7678, 0.7963], ["Sc", 0.884, 0.0077, 0.6293], ["O", 0.3345, 0.1532, 0.8002], ["Sc", 0.9136, 0.8257, 0.5231], ["O", 0.9637, 0.3732, 0.6522], ["O", 0.9971, 0.1919, 0.8633], ["O", 0.4152, 0.5778, 0.6326], ["O", 0.5827, 0.5502, 0.6934], ["O", 0.5055, 0.9884, 0.8747], ["Sc", 0.7138, 0.6047, 0.8299], ["O", 0.2232, 0.8649, 0.6207], ["O", 0.0009, 0.1851, 0.9487], ["O", 0.2033, 0.5086, 0.9571], ["O", 0.016, 0.9612, 0.4918], ["O", 0.2184, 0.6462, 0.592], ["O", 0.7619, 0.9234, 0.7873], ["Sc", 0.0815, 0.2778, 0.6117], ["O", 0.0769, 0.4413, 0.5739], ["O", 0.1736, 0.2113, 0.7216], ["Sc", 0.2386, 0.6677, 0.5305], ["O", 0.2844, 0.8024, 0.4818], ["O", 0.4339, 0.3649, 0.5972], ["Sc", 0.1972, 0.5004, 0.7852], ["O", 0.489, 0.2441, 0.5267], ["O", 0.8072, 0.5998, 0.5795], ["O", 0.1039, 0.4537, 0.7361], ["O", 0.8562, 0.3399, 0.9076], ["O", 0.9061, 0.183, 0.6008], ["O", 0.0042, 0.7678, 0.7492], ["O", 0.5126, 0.0169, 0.5542], ["O", 0.0544, 0.7117, 0.5436], ["O", 0.935, 0.891, 0.5821], ["Sc", 0.1574, 0.3622, 0.5244], ["O", 0.1498, 0.6305, 0.4545], ["Si", 0.7359, 0.4732, 0.581], ["Sc", 0.6891, 0.384, 0.9188], ["O", 0.6462, 0.6628, 0.4553], ["O", 0.1262, 0.0982, 0.4398], ["Sc", 0.4665, 0.5083, 0.8432], ["O", 0.8854, 0.8773, 0.9823], ["O", 0.1874, 0.3239, 0.9001], ["O", 0.0961, 0.6537, 0.8116], ["O", 0.7004, 0.0006, 0.6309], ["O", 0.9523, 0.8459, 0.8248], ["O", 0.2023, 0.3875, 0.6495], ["Sc", 0.1508, 0.1437, 0.9126], ["Sc", 0.8458, 0.1565, 0.9023], ["O", 0.8533, 0.6542, 0.7986], ["O", 0.8446, 0.013, 0.8574], ["O", 0.0302, 0.2183, 0.5251], ["O", 0.2427, 0.2561, 0.4814], ["Sc", 0.517, 0.1647, 0.8906], ["O", 0.3787, 0.3779, 0.9825], ["O", 0.8752, 0.3698, 0.9915], ["Sc", 0.2549, 0.0406, 0.7599], ["Sc", 0.5439, 0.8131, 0.8826], ["Sc", 0.5731, 0.0753, 0.6712], ["O", 0.6127, 0.1345, 0.4379], ["O", 0.3486, 0.7992, 0.8657], ["O", 0.1629, 0.1334, 0.6462]]}, "structure_after_r2scan": {"lattice_angstrom": [[11.229, 0.0, 0.0], [0.0, 11.229, 0.0], [0.0, 0.0, 32.33]], "sites_fractional": [["Ge", 0.9704, 0.9648, 0.4395], ["Ge", 0.2173, 0.2192, 0.4323], ["Ge", 0.0376, 0.514, 0.4397], ["Ge", 0.2307, 0.744, 0.4336], ["Ge", 0.516, 0.0135, 0.4244], ["Ge", 0.7278, 0.2411, 0.4331], ["Ge", 0.5332, 0.5412, 0.4361], ["Ge", 0.7545, 0.7548, 0.4226], ["Ge", 0.3659, 0.1232, 0.3882], ["Ge", 0.3748, 0.6294, 0.393], ["Ge", 0.8715, 0.1182, 0.3952], ["Ge", 0.8848, 0.6108, 0.3926], ["Si", 0.1294, 0.376, 0.3915], ["Si", 0.1133, 0.8744, 0.3918], ["Si", 0.629, 0.389, 0.3919], ["Si", 0.6309, 0.8803, 0.3831], ["Si", 0.2418, 0.9947, 0.3478], ["Si", 0.2525, 0.4991, 0.3487], ["Si", 0.7542, 0.0058, 0.3456], ["Si", 0.7532, 0.4993, 0.3475], ["Ge", 0.9986, 0.2498, 0.3499], ["Ge", 0.0001, 0.7463, 0.3476], ["Ge", 0.5009, 0.2565, 0.349], ["Ge", 0.499, 0.7509, 0.3466], ["Ge", 0.1264, 0.1236, 0.3039], ["Ge", 0.3736, 0.3764, 0.3039], ["Ge", 0.1264, 0.6236, 0.3039], ["Ge", 0.3736, 0.8764, 0.3039], ["Ge", 0.6264, 0.1236, 0.3039], ["Ge", 0.8736, 0.3764, 0.3039], ["Ge", 0.6264, 0.6236, 0.3039], ["Ge", 0.8736, 0.8764, 0.3039], ["Ge", 0.0014, 0.9986, 0.2595], ["Ge", 0.2486, 0.2514, 0.2595], ["Ge", 0.0014, 0.4986, 0.2595], ["Ge", 0.2486, 0.7514, 0.2595], ["Ge", 0.5014, 0.9986, 0.2595], ["Ge", 0.7486, 0.2514, 0.2595], ["Ge", 0.5014, 0.4986, 0.2595], ["Ge", 0.7486, 0.7514, 0.2595], ["Ge", 0.3736, 0.1236, 0.2161], ["Ge", 0.3736, 0.6236, 0.2161], ["Ge", 0.8736, 0.1236, 0.2161], ["Ge", 0.8736, 0.6236, 0.2161], ["Si", 0.1264, 0.3764, 0.2161], ["Si", 0.1264, 0.8764, 0.2161], ["Si", 0.6264, 0.3764, 0.2161], ["Si", 0.6264, 0.8764, 0.2161], ["Si", 0.2486, 0.9986, 0.1737], ["Si", 0.2486, 0.4986, 0.1737], ["Si", 0.7486, 0.9986, 0.1737], ["Si", 0.7486, 0.4986, 0.1737], ["Ge", 0.0014, 0.2514, 0.1737], ["Ge", 0.0014, 0.7514, 0.1737], ["Ge", 0.5014, 0.2514, 0.1737], ["Ge", 0.5014, 0.7514, 0.1737], ["Ge", 0.1264, 0.1236, 0.1302], ["Ge", 0.3736, 0.3764, 0.1302], ["Ge", 0.1264, 0.6236, 0.1302], ["Ge", 0.3736, 0.8764, 0.1302], ["Ge", 0.6264, 0.1236, 0.1302], ["Ge", 0.8736, 0.3764, 0.1302], ["Ge", 0.6264, 0.6236, 0.1302], ["Ge", 0.8736, 0.8764, 0.1302], ["Ge", 0.9978, 0.003, 0.0864], ["Ge", 0.2513, 0.2477, 0.0861], ["Ge", 0.0001, 0.5019, 0.0858], ["Ge", 0.2507, 0.7492, 0.0845], ["Ge", 0.5051, 0.001, 0.084], ["Ge", 0.7449, 0.2498, 0.0871], ["Ge", 0.4969, 0.5056, 0.0846], ["Ge", 0.7415, 0.7594, 0.0838], ["Ge", 0.3781, 0.1256, 0.0407], ["Ge", 0.3734, 0.628, 0.0364], ["Ge", 0.8671, 0.1232, 0.0437], ["Ge", 0.8629, 0.6204, 0.0423], ["Si", 0.1269, 0.3741, 0.0455], ["Si", 0.1356, 0.8892, 0.0442], ["Si", 0.6245, 0.3771, 0.0453], ["Si", 0.6292, 0.888, 0.0356], ["Si", 0.2704, 0.9903, 0.9986], ["Si", 0.264, 0.4706, 0.0027], ["Si", 0.7787, 0.9922, 0.9935], ["Si", 0.7611, 0.472, 0.0021], ["Ge", 0.9794, 0.2689, 0.0055], ["Ge", 0.9722, 0.7862, 0.014], ["Ge", 0.4861, 0.2773, 0.9982], ["Ge", 0.4829, 0.7816, 0.9922], ["O", 0.6849, 0.5062, 0.9627], ["O", 0.6066, 0.2581, 0.7701], ["O", 0.8756, 0.1954, 0.7455], ["O", 0.6226, 0.248, 0.6752], ["O", 0.0987, 0.3752, 0.8224], ["O", 0.2557, 0.0378, 0.5393], ["Sc", 0.1183, 0.0979, 0.5067], ["Sc", 0.4732, 0.7075, 0.6934], ["Sc", 0.4405, 0.2038, 0.7525], ["O", 0.5226, 0.7643, 0.9408], ["O", 0.4856, 0.8943, 0.7827], ["O", 0.5747, 0.0461, 0.7259], ["O", 0.3255, 0.1096, 0.7131], ["Sc", 0.6581, 0.6477, 0.5129], ["O", 0.2668, 0.6303, 0.8173], ["O", 0.676, 0.8163, 0.852], ["O", 0.2182, 0.2695, 0.5774], ["Sc", 0.2648, 0.2904, 0.8372], ["O", 0.7503, 0.0601, 0.9515], ["Sc", 0.177, 0.6837, 0.8654], ["O", 0.5998, 0.8188, 0.7152], ["O", 0.5613, 0.5, 0.7949], ["Sc", 0.9923, 0.2896, 0.7769], ["O", 0.6896, 0.8117, 0.5311], ["O", 0.2154, 0.0625, 0.9618], ["Sc", 0.2828, 0.9842, 0.8587], ["O", 0.4839, 0.9832, 0.4763], ["O", 0.6466, 0.4934, 0.8662], ["Sc", 0.7881, 0.2806, 0.6407], ["O", 0.8226, 0.1347, 0.6742], ["Sc", 0.02, 0.7496, 0.6071], ["O", 0.2443, 0.9209, 0.8004], ["O", 0.3839, 0.6678, 0.7443], ["O", 0.063, 0.1218, 0.7989], ["O", 0.2853, 0.1588, 0.8809], ["O", 0.0572, 0.5477, 0.8946], ["Sc", 0.0251, 0.495, 0.6824], ["O", 0.38, 0.109, 0.6318], ["Sc", 0.3588, 0.1603, 0.5735], ["O", 0.8511, 0.3547, 0.8207], ["Si", 0.1702, 0.4772, 0.9139], ["O", 0.0153, 0.6666, 0.6629], ["Sc", 0.4648, 0.4369, 0.5468], ["O", 0.9294, 0.9383, 0.6736], ["Sc", 0.7095, 0.1757, 0.7258], ["O", 0.3577, 0.882, 0.9861], ["Sc", 0.2359, 0.2672, 0.6905], ["O", 0.2825, 0.5397, 0.8901], ["O", 0.6178, 0.5407, 0.5628], ["Si", 0.7617, 0.9069, 0.8273], ["Si", 0.5934, 0.9156, 0.7517], ["Sc", 0.3703, 0.917, 0.5202], ["O", 0.2897, 0.5043, 0.5414], ["O", 0.1131, 0.99, 0.8814], ["O", 0.7211, 0.0868, 0.5407], ["O", 0.4861, 0.688, 0.8398], ["O", 0.7413, 0.2635, 0.4865], ["Sc", 0.6467, 0.9466, 0.5675], ["O", 0.3988, 0.343, 0.7111], ["O", 0.1264, 0.976, 0.7149], ["Sc", 0.9376, 0.5389, 0.5417], ["Sc", 0.9895, 0.1109, 0.7016], ["O", 0.4253, 0.3422, 0.8609], ["O", 0.6428, 0.2355, 0.8719], ["Sc", 0.4449, 0.4947, 0.7486], ["O", 0.3512, 0.7794, 0.5584], ["O", 0.3197, 0.4253, 0.7916], ["Sc", 0.3046, 0.7767, 0.619], ["O", 0.397, 0.8856, 0.6614], ["Si", 0.9326, 0.7262, 0.7956], ["Sc", 0.5776, 0.1385, 0.5082], ["Sc", 0.5262, 0.3992, 0.6614], ["O", 0.8268, 0.6364, 0.5037], ["Sc", 0.2674, 0.504, 0.6126], ["Sc", 0.6708, 0.3505, 0.821], ["Sc", 0.9608, 0.369, 0.8718], ["O", 0.0208, 0.4551, 0.49], ["O", 0.8046, 0.3943, 0.562], ["O", 0.6884, 0.4368, 0.631], ["Sc", 0.0354, 0.8223, 0.6981], ["O", 0.517, 0.5173, 0.4895], ["O", 0.8453, 0.8496, 0.4546], ["Sc", 0.8431, 0.2276, 0.5392], ["O", 0.5343, 0.259, 0.9462], ["Sc", 0.9872, 0.0296, 0.8423], ["Sc", 0.2405, 0.0077, 0.6653], ["Sc", 0.3611, 0.7769, 0.7975], ["Sc", 0.8437, 0.0074, 0.6278], ["O", 0.3264, 0.1666, 0.7967], ["Sc", 0.8823, 0.8139, 0.5226], ["O", 0.9374, 0.3622, 0.655], ["O", 0.9678, 0.1806, 0.8774], ["O", 0.3635, 0.6319, 0.6456], ["O", 0.5397, 0.5405, 0.6977], ["O", 0.4633, 0.0018, 0.8794], ["Sc", 0.6564, 0.6337, 0.8276], ["O", 0.1513, 0.8637, 0.6375], ["O", 0.0051, 0.2014, 0.959], ["O", 0.1843, 0.5103, 0.9632], ["O", 0.9944, 0.9643, 0.4944], ["O", 0.1807, 0.6595, 0.5947], ["O", 0.7145, 0.937, 0.7801], ["Sc", 0.0565, 0.285, 0.6112], ["O", 0.0598, 0.4409, 0.5749], ["O", 0.1153, 0.2259, 0.7313], ["Sc", 0.216, 0.6742, 0.5331], ["O", 0.2739, 0.7984, 0.4827], ["O", 0.4259, 0.4113, 0.6083], ["Sc", 0.1467, 0.5173, 0.7897], ["O", 0.4786, 0.2617, 0.5364], ["O", 0.8371, 0.6021, 0.5915], ["O", 0.0475, 0.4626, 0.742], ["O", 0.8207, 0.337, 0.9103], ["O", 0.8873, 0.1804, 0.5996], ["O", 0.9772, 0.7589, 0.7498], ["O", 0.4922, 0.0217, 0.5533], ["O", 0.0273, 0.707, 0.5411], ["O", 0.8921, 0.879, 0.5828], ["Sc", 0.1565, 0.3664, 0.5288], ["O", 0.1412, 0.6273, 0.4565], ["Si", 0.7359, 0.4995, 0.5893], ["Sc", 0.6563, 0.393, 0.9154], ["O", 0.6323, 0.6718, 0.448], ["O", 0.1179, 0.0972, 0.4426], ["Sc", 0.4125, 0.5163, 0.8418], ["O", 0.878, 0.8844, 0.9867], ["O", 0.1493, 0.3385, 0.9031], ["O", 0.0441, 0.6617, 0.8193], ["O", 0.659, 0.9843, 0.6274], ["O", 0.9025, 0.8563, 0.8208], ["O", 0.1719, 0.4118, 0.6557], ["Sc", 0.1252, 0.1499, 0.9167], ["Sc", 0.7953, 0.1589, 0.8994], ["O", 0.8101, 0.6534, 0.7989], ["O", 0.7977, 0.0265, 0.8528], ["O", 0.0179, 0.2246, 0.5296], ["O", 0.2349, 0.2539, 0.4854], ["Sc", 0.4712, 0.1825, 0.8902], ["O", 0.3669, 0.38, 0.9877], ["O", 0.8764, 0.389, 0.9956], ["Sc", 0.2032, 0.0628, 0.7648], ["Sc", 0.4994, 0.8263, 0.8839], ["Sc", 0.515, 0.0278, 0.6627], ["O", 0.6016, 0.1419, 0.4417], ["O", 0.3102, 0.8096, 0.8716], ["O", 0.1228, 0.1547, 0.6536]]}, "definitions": "The barrier for holes is the channel's valence edge less the insulator's, and that for electrons is the insulator's conduction edge less the channel's. By our own rule, the glass's valence edge passes over one filled level for every 20 anions, which in oxides usually puts it 0.2 to 0.7 eV under the highest, and with nitrogen can put it further. Its conduction edge passes over up to as many empty levels that are spread over fewer than ten atoms.", "run_times": ["r²SCAN and HSE06 on the channel's crystal in our DFT code (8 atoms): 227 s on 16 vCPUs (AMD EPYC).", "melt, quench and vibrations of the glass with PET-MAD, 6 runs (107 atoms): 1,843 to 2,151 s each on 4 vCPUs (AMD EPYC).", "r²SCAN relaxation of the glass in our DFT code, 6 runs (107 atoms): 164 to 900 s each on 16 vCPUs (AMD EPYC, Intel Xeon).", "levels of the glass in our DFT code, once with HSE06 and twice with dielectric-dependent PBE0, 6 runs (107 atoms): 231 to 603 s each on 16 vCPUs (AMD EPYC, Intel Xeon).", "melt and quench of the insulator on the channel with PET-MAD, 10 runs (234 atoms): 525 to 1,523 s each on 16 vCPUs (AMD EPYC, Intel Xeon).", "r²SCAN relaxation of the stack in our DFT code, 10 runs (234 atoms): 217 to 832 s each on 16 vCPUs (AMD EPYC, Intel Xeon)."]}